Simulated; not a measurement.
{"formula": "AgCuFeF6", "space_group": "C2/c", "property": "refractive index and optical absorption", "method": {"name": "r²SCAN+U by independent particles, moved to HSE06's gap, without excitons, local fields, phonons or spin–orbit coupling", "program": "dft", "known_error": "We have no test on magnets, and in our tests on 54 other crystals with direct gaps over 1.2 eV, it missed the refractive index measured below the gap by 3% on average."}, "notes": ["The onsets share the error of HSE06's gap. In our tests on 44 magnetic insulators of 3d metals, HSE06 missed the measured gap, mostly an edge of absorption, by 0.7 eV on average, and was usually too wide.", "The remaining notes are on the crystal's structure and ground state.", "r²SCAN+U can choose the wrong magnetic order, or give one to a crystal that really has none."], "caution": "Some of these results are doubtful; see the notes after them.", "structure": {"cell": {"a": 5.482, "b": 8.914, "c": 10.154, "beta": 91.49}, "sites": [["Ag", "4a", 0, 0, 0], ["Cu", "4e", 0, 0.3313, 0.25], ["Fe", "4e", 0, 0.6687, 0.25], ["F", "8f", 0.1275, 0.4955, 0.3538], ["F", "8f", 0.1527, 0.192, 0.8663], ["F", "8f", 0.1896, 0.181, 0.3444]], "relaxed_in": "r²SCAN+U (U = 2.5 eV on Fe)", "starting_structure": "a calculated one from the Alexandria database"}, "values": {"refractive_index_at_long_wavelengths": 1.62, "electronic_permittivity": 2.63, "refractive_index_at_589_nm": 1.67, "refractive_index_at_589_nm_by_polarisation": {"at 40° from a": 1.59, "along b": 1.7, "at 41° from c": 1.72}, "birefringence_at_long_wavelengths": 0.095, "birefringence_at_589_nm": 0.133, "abbe_number": 13, "onset_of_direct_absorption_at_1_per_μm_eV": 3.14, "onset_above_band_gap_eV": 0.0, "onset_of_direct_absorption_at_10_per_μm_eV": 3.24, "direct_absorption_at_589_nm_per_μm": 0, "efficiency_of_an_ideal_solar_cell_0.5_μm_thick_by_direct_absorption_percent": 2.9}, "ground_state": {"method": "r²SCAN+U", "program": "dft", "energy_above_hull_meV_per_atom": 41, "magnetic_order": "antiferromagnetic"}, "notes_on_the_results": {"notes": ["Every transition is moved up by 2.08 eV, which makes the least direct gap 3.13 eV, as in HSE06. That is also its band gap.", "The transition across r²SCAN+U's least direct gap is forbidden or nearly so: its Kane energy 2|p|²/m is under 0.01 eV. No transition at that point up to 3.0 eV higher has a mean Kane energy of 1 eV.", "The polarisations' onsets lie close together: their spread, from where one reaches 1 per μm to where all do, is 0.04 eV.", "Up to 10 eV, the mean ε₂, smoothed, has 5 peaks, of which the lowest in energy and the most prominent are 1.3 at 3.6 eV, 1.4 at 4.1 eV, 0.90 at 5.2 eV and 1.8 at 9.0 eV.", "Sunlight (AM1.5G) offers 1.2 mA/cm² above the band gap of 3.13 eV, of which a film 500 nm thick on a mirror, with no reflection at its front, absorbs 1.1. With only the radiative loss of a perfect absorber with that gap, a film's efficiency would be 2.9%. That is as uncertain as the absorption near the edge.", "The shift exceeds the gap that it corrects, so the strength of the absorption near the edge is uncertain. Where that absorption is strong, the index is uncertain too, even at long wavelengths. In a magnet one shift for all transitions is crude, and those within an ion's own shell, which colour many such crystals, are missing.", "The remaining notes are on the crystal's structure and ground state.", "The crystal's relaxation began in space group P-31c with 18 atoms in the primitive cell, and didn't keep that symmetry.", "The crystal has moments on Cu, which has no U, and in our tests on such compounds the gap in r²SCAN+U was typically a third of HSE06's."]}, "run_times": {"this_property": ["HSE06 single point with band energies (36 atoms, 16 k-points, bands at 8 k-points, spin-polarised): 2.0 min on 32 vCPUs (AMD EPYC).", "r²SCAN+U single point with independent-particle optics, 2 runs (36 atoms, 96 k-points, spin-polarised): 84 s (1 k-point for the optics, 66 empty bands) and 93 min (127 empty bands) on 16 vCPUs (AMD EPYC).", "Together these used 26 vCPU-hours."]}}